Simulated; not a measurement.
{"property": "migration barrier, by several methods", "host": "SiC", "host_structure": "4H", "defect": "interstitial Pd", "charge": 0, "unpaired_electrons": 0, "definition": "The highest point of the lowest path that was found on which the guest can travel without end in at least one direction, counted from the defect's lowest form (a form is a relaxed local minimum), at a fixed charge and spin. As for diffusion in equilibrium, the path needn't pass through that form, though a guest that starts there has to get out of it first. The guest may take a host atom's site while that atom stays beside it (within 3.3 Å for the lowest form, unless the path has a lower one, and about 4.7 Å on the way, or 0.3 Å more in the larger cell). It leaves out the energy to form the defect, and any trapping at others. That path is r²SCAN's, for travel within the (0 0 1) plane. A rough first look in r²SCAN tried the charges +2, +1 and 0. This one was taken as the lowest of those over part of the gap. It needn't be the stable one at a given Fermi level.", "in_every_method": "The structures are r²SCAN's, in fixed supercells on the host's r²SCAN lattice, and the other methods' values are at those. A method shares the doubts of those that it builds on. There is no zero-point, thermal or spin–orbit term, and the two functionals have no added dispersion term. The values are for supercells with no spin polarisation, and a state with opposite moments on two parts of the defect can be lower.", "check_against_measurements": "Only the two functionals were set against measurements of anything like this defect. The search can miss a lower form or path, which no later method would mend, and a measured barrier can include trapping or be along a harder direction.", "methods": [{"method": "r²SCAN", "program": "dft", "how": "Plane-wave PAW DFT, on the host's r²SCAN lattice, with the supercell fixed and all atoms free. Forms were relaxed from many starts and joined by climbing-image elastic bands, in r²SCAN at 420 eV, in 96 sites with one mean-value k-point. The search then went on from its low forms and hops in 400 sites with one mean-value k-point. In all it took 141 relaxations and 116 bands in r²SCAN. r²SCAN's barrier is from single points on the deciding structures, at 520 eV with 2×2×2 k-points. Those runs were made earlier, and aren't among the times below.", "known_error": "It missed 10 loosely measured barriers of interstitials, most in nitrides, by 0.43 eV on average (at worst 1.15 too low).", "barrier_eV": 0.8}, {"method": "HSE06", "program": "dft", "how": "r²SCAN's value, plus the change from r²SCAN to HSE06 in self-consistent single points, in 96 sites at 520 eV with one mean-value k-point.", "known_error": "With its own structures it did about as well as r²SCAN on those.", "barrier_eV": 0.81}, {"method": "RPA+ on r²SCAN's orbitals", "program": "dft", "how": "r²SCAN's value, plus the change from r²SCAN to exact exchange with random-phase correlation and a local short-range correction, evaluated once on r²SCAN's orbitals. That is for the whole cell of 96 sites at 500 eV, without the cores' correlation, at the one k-point (½, ½, 0).", "known_error": "It wasn't checked on this sort of defect, and was no nearer than r²SCAN to other guests' measured barriers. Another k-point moved its change by up to 0.24 eV in a test with a small gap, and by 0.03 or less in four others.", "barrier_eV": 0.87, "each_run_with_its_scf": ["13.2 minutes on 32 vCPUs, with 19 GiB", "11.0 minutes on 32 vCPUs, with 20 GiB"]}, {"method": "RPA+ on HSE06's orbitals", "program": "dft", "how": "HSE06's value, plus the change from HSE06 to exact exchange with random-phase correlation and a local short-range correction, evaluated once on HSE06's orbitals. That is for the whole cell of 96 sites at 500 eV, without the cores' correlation, at the one k-point (½, ½, 0).", "known_error": "It wasn't checked on this sort of defect, and was no nearer than r²SCAN to other guests' measured barriers. Other k-points moved its change by up to 0.05 eV in five hops in Si and Ge.", "barrier_eV": 0.88, "each_run_with_its_scf": ["13.0 minutes on 32 vCPUs, with 25 GiB", "11.2 minutes on 32 vCPUs, with 25 GiB"]}, {"method": "CCSD(T) embedded in RPA+", "program": "dft", "how": "The value in RPA+ on HSE06's orbitals, plus the change when coupled cluster with singles, doubles and perturbative triples replaces it for 50 electrons on and around 1 Pd, 4 C and 6 Si, in the same cell and at the same k-point. It keeps about 8 to 11 virtual natural orbitals for each occupied one, with an MP2 correction for more. The rest of the crystal stays in RPA+.", "known_error": "It wasn't checked on this sort of defect, and was no nearer than r²SCAN to other guests' measured barriers. A larger region or more virtual orbitals moved it by up to 0.03 eV in five simple closed-shell hops.", "barrier_eV": 0.89, "each_run_with_its_scf_and_rpa": ["30.2 minutes on 32 vCPUs, with 33 GiB", "32.5 minutes on 32 vCPUs, with 33 GiB"]}], "warnings_in_those_runs": {"correlation_precision": "With these settings, the correlated method runs partly below double precision."}, "structures": {"about": "r²SCAN's places in the smaller cell, in Å, of the atoms near the change, at the minimum and then at the saddle, where like atoms are paired by nearness. The saddle needn't lie beside the minimum, so the arrows needn't show a single hop, and an atom's periodic image may be nearer to the guest than the place that is shown. A star marks CCSD(T)'s region.", "unit_cell_ang": [[3.078, 0.0, 0.0], [-1.539, 2.665, 0.0], [0.0, 0.0, 10.077]], "supercell_ang": [[0.0, 0.0, 10.077], [0.0, 10.661, 0.0], [-9.233, -5.33, 0.0]], "atoms": ["Pd* 0.00 0.00 0.00 → -0.47 -0.45 -0.66", "C* 0.60 -1.89 0.08 → 0.69 -1.90 0.15", "C* -1.53 1.28 0.22 → -1.44 1.23 0.26", "C* -1.34 -0.70 -2.31 → -1.57 -0.52 -2.43", "Si* -1.76 -0.58 1.02 → -1.69 -0.55 1.07", "Si* 0.28 -1.67 -1.74 → 0.66 -1.92 -1.69", "C* 1.83 1.15 0.20 → 1.73 1.08 0.22", "Si* 1.91 -0.79 0.88 → 1.85 -0.72 0.87", "Si* -1.41 1.13 -1.72 → -1.46 1.24 -1.80", "Si* 0.20 2.10 0.90 → 0.17 1.99 0.86", "Si* 1.76 1.12 -1.71 → 1.71 1.07 -1.68", "Si -2.89 -1.57 -1.68 → -2.92 -1.52 -1.70", "C 1.76 -0.67 -2.36 → 1.86 -0.70 -2.38", "C -3.00 -1.61 0.21 → -2.99 -1.57 0.25", "C 0.18 1.99 -2.32 → 0.17 2.01 -2.33", "C -1.42 -0.68 2.81 → -1.39 -0.68 2.84"]}, "run_times": ["r²SCAN single point, in the DFT code, 2 runs (97 atoms): 9 to 11 s each on 16 vCPUs (AMD EPYC).", "HSE06 single point, in the DFT code, 2 runs (97 atoms): 24 to 29 s each on 16 vCPUs (AMD EPYC).", "RPA+ single point on r²SCAN's orbitals, in the DFT code, 2 runs (97 atoms): 660 to 791 s each on 32 vCPUs (AMD EPYC).", "RPA+ single point on HSE06's orbitals, in the DFT code, 2 runs (97 atoms): 672 to 780 s each on 32 vCPUs (AMD EPYC).", "CCSD(T) within RPA+ single point on HSE06's orbitals, in the DFT code, 2 runs (97 atoms): 1,815 to 1,950 s each on 32 vCPUs (AMD EPYC)."]}